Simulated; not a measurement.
{"formula": "C13H12ClNO2", "space_group": "P-1", "property": "spin–orbit splittings at the band edges", "method": {"name": "r²SCAN with spin–orbit coupling", "program": "dft", "known_error": "In our tests on 11 semiconductors with no atom heavier than tellurium, r²SCAN's split-off energies were typically 5% under the measured ones (in Carrier and Wei, arXiv:cond-mat/0403409), while its gaps are usually too narrow, and its spin splittings have had only one test against measurement (Sakano et al., arXiv:1205.3005)."}, "notes": ["The bands, and so the gap, were made self-consistent with spin–orbit coupling, with no atom moved.", "The crystal has an inversion, which with time reversal keeps every level twofold, so no band's spins are split.", "Coordinates of k are in the reciprocal axes of the conventional cell.", "The remaining notes are on the crystal's structure and ground state.", "In a crystal of molecules, the gap in r²SCAN+rVV10 was typically 35 to 45% narrower than by G₀W₀ in our tests."], "structure": {"cell": {"a": 5.925, "b": 7.167, "c": 13.072, "alpha": 96.8, "beta": 90.3, "gamma": 95.97}, "sites": [["C", "2i", 0.0217, 0.3499, 0.2151], ["C", "2i", 0.0828, 0.295, 0.0321], ["C", "2i", 0.0878, 0.8652, 0.1609], ["C", "2i", 0.1099, 0.4077, 0.3222], ["C", "2i", 0.1378, 0.2232, 0.8484], ["C", "2i", 0.1451, 0.791, 0.9793], ["C", "2i", 0.1612, 0.3672, 0.1322], ["C", "2i", 0.2038, 0.7324, 0.8067], ["C", "2i", 0.2202, 0.3007, 0.9444], ["C", "2i", 0.227, 0.8726, 0.0776], ["C", "2i", 0.2461, 0.8697, 0.4472], ["C", "2i", 0.2795, 0.2296, 0.7542], ["C", "2i", 0.2967, 0.6668, 0.4338], ["H", "2i", 0.0645, 0.8776, 0.4382], ["H", "2i", 0.15, 0.9307, 0.2362], ["H", "2i", 0.2282, 0.3363, 0.708], ["H", "2i", 0.2121, 0.5869, 0.4909], ["H", "2i", 0.2564, 0.0945, 0.7051], ["H", "2i", 0.2968, 0.9343, 0.5247], ["H", "2i", 0.3348, 0.4307, 0.1445], ["H", "2i", 0.3362, 0.9514, 0.3918], ["H", "2i", 0.3947, 0.3641, 0.9544], ["H", "2i", 0.3974, 0.9453, 0.0849], ["H", "2i", 0.4596, 0.2638, 0.7734], ["H", "2i", 0.4785, 0.6521, 0.4361], ["O", "2i", 0.0929, 0.3058, 0.39], ["O", "2i", 0.2109, 0.5844, 0.332], ["N", "2i", 0.2857, 0.7977, 0.8974], ["Cl", "2i", 0.3973, 0.7377, 0.7058]], "relaxed_in": "r²SCAN+rVV10", "starting_structure": "a measured one from the Crystallography Open Database"}, "values": {"r²SCAN_gap_without_the_coupling_eV": 3.08, "r²SCAN_gap_with_the_coupling_eV": 3.08, "valence_top_at": "near k = (0.5, −0.25, 0.5)", "conduction_bottom_at": "near k = (0.5, 0, −0.42)", "valence_spin_splitting_meV": 0, "valence_spin_splitting_coefficient_α_eV_Å": 0, "conduction_spin_splitting_meV": 0, "conduction_spin_splitting_coefficient_α_eV_Å": 0}, "ground_state": {"method": "r²SCAN+rVV10", "program": "dft", "energy_above_hull_meV_per_atom": 226, "magnetic_order": "none"}, "notes_on_the_results": {"notes": ["Without the coupling, neither edge is a threefold level that lies clear of the other bands, so no split-off energy is given.", "The remaining notes are on the crystal's structure and ground state.", "Its volume ends 6% smaller than in the measured structure from which it began. The calculation leaves out thermal and zero-point expansion."]}, "run_times": {"this_property": ["r²SCAN single point, 2 runs (58 atoms): 8 s (18 k-points) and 11 s (80 k-points) on 16 vCPUs.", "r²SCAN single point with band energies, 3 runs (58 atoms, 18 k-points): from 9 s (bands at 48 k-points) to 21 s (bands at 30 k-points) on 16 vCPUs, summing to 44 s.", "r²SCAN+SOC single point with band energies (58 atoms, 18 k-points, with a search for the band edges over many further k-points): 17 s on 16 vCPUs (AMD EPYC).", "Together these used 21 vCPU-minutes."]}}